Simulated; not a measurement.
{"formula": "Zr2Se3S3", "space_group": "Pm", "property": "electric field gradients and quadrupole couplings", "method": {"name": "r²SCAN+rVV10", "program": "dft", "known_error": "In our tests on 74 crystals, 83 quadrupole couplings of various elements lay typically 10% from the measured ones, and within 25% four times in five, though small ones can be far off."}, "notes": ["The gradients are for atoms at rest. Vzz is the tensor's principal value of largest size. A coupling is the size of eQVzz/h, for the isotope's tabulated quadrupole moment Q (Stone, IAEA, INDC(NDS)-0833, 2021). A site's number counts its element's sites in the structure's order."], "caution": "Some of these results are doubtful; see the notes after them.", "values": {"sites": {"Zr1": {"Vzz_1e21_V_per_m2": 1.06, "asymmetry": 0.27, "isotope": "91Zr", "quadrupole_coupling_size_MHz": 4.51, "highest_NQR_line_MHz": 1.33}, "Zr2": {"Vzz_1e21_V_per_m2": 0.69, "asymmetry": 0.02, "isotope": "91Zr", "quadrupole_coupling_size_MHz": 2.92, "highest_NQR_line_MHz": 0.876}, "Se1": {"Vzz_1e21_V_per_m2": 54.0, "asymmetry": 0.07}, "Se2": {"Vzz_1e21_V_per_m2": -4.12, "asymmetry": 0.74}, "Se3": {"Vzz_1e21_V_per_m2": -3.59, "asymmetry": 0.84}, "S1": {"Vzz_1e21_V_per_m2": 20.7, "asymmetry": 0.09, "Vzz_axis": "towards a neighbouring Se", "isotope": "33S", "quadrupole_coupling_size_MHz": 34.8, "highest_NQR_line_MHz": 17.4}, "S2": {"Vzz_1e21_V_per_m2": 22.5, "asymmetry": 0.13, "Vzz_axis": "towards a neighbouring S", "isotope": "33S", "quadrupole_coupling_size_MHz": 37.7, "highest_NQR_line_MHz": 18.9}, "S3": {"Vzz_1e21_V_per_m2": 22.6, "asymmetry": 0.13, "Vzz_axis": "towards a neighbouring S", "isotope": "33S", "quadrupole_coupling_size_MHz": 37.9, "highest_NQR_line_MHz": 19.0}}}, "structure": {"cell": {"a": 5.344, "b": 3.707, "c": 9.338, "beta": 97.82}, "sites": [["Zr", "1a", 0, 0, 0], ["Zr", "1b", 0.4259, 0.5, 0.6782], ["Se", "1a", 0.1746, 0, 0.495], ["Se", "1a", 0.4753, 0, 0.8962], ["Se", "1b", 0.9498, 0.5, 0.7826], ["S", "1a", 0.5941, 0, 0.5193], ["S", "1b", 0.2358, 0.5, 0.1633], ["S", "1b", 0.8482, 0.5, 0.1671]], "relaxed_in": "r²SCAN+rVV10", "starting_structure": "a calculated one from the Materials Project"}, "ground_state": {"method": "r²SCAN+rVV10", "program": "dft", "energy_above_hull_meV_per_atom": 50, "magnetic_order": "none"}, "notes_on_the_results": {"notes": ["By Löwdin's projections, S1's p orbital along the axis of Vzz holds 1.12 electrons, and the two across it 1.62 each on average; S2's p orbital along the axis of Vzz holds 1.06 electrons, and the two across it 1.62 each on average; S3's p orbital along the axis of Vzz holds 1.06 electrons, and the two across it 1.63 each on average. These counts move charge from anions to cations, so they compare only between sites with like neighbours, and to about 0.03 electron. In our tests such counts followed large changes of a gradient, but not always those of about 10%.", "Where the asymmetry is near 1, Vzz's sign and axis say little.", "The remaining notes are on the crystal's structure and ground state.", "At its size, the gap in r²SCAN+rVV10 is typically 20 to 40% too narrow, by our tests, and can be under half the real one."]}, "run_times": {"this_property": ["r²SCAN+rVV10 single point with electric field gradients (8 atoms, 210 k-points): 24 s on 4 vCPUs (AMD EPYC).", "r²SCAN+rVV10 single point (8 atoms, 210 k-points): 29 s on 4 vCPUs (AMD EPYC).", "Together these used 3.5 vCPU-minutes."]}}